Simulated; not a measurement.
{"formula": "K3GdF6", "space_group": "P2_1/c", "property": "the electronic and static permittivities, Born charges and optical vibrations at Γ", "method": {"name": "the dielectric response, starting from the crystal as relaxed in PBE+D3", "program": "our DFT code", "run_in": "PBE+D3", "as_run": ["Our DFT code calculated the response to a field and the vibrations at Γ by perturbation theory in PBE+D3, for the relaxed crystal, in its magnetic order."], "by_quantity": ["birefringence: PBE+D3, of the electrons alone, at long wavelengths; in size", "refractive index: PBE+D3, of the electrons alone, at long wavelengths"], "in_general": "Perturbation theory gives the electronic permittivity and, except in most magnets, the Born charges. Where it can't take the ground state's functional, another stands in. Harmonic vibrations give the ions' part. Against measurements, r²SCAN's electronic permittivity was typically 5% off (HSE06's 2%), at worst 31% high or 66% low, and the top frequency 3%. Across 120 crystals, r²SCAN's static permittivity was typically 4% off below 20, and 21% above. Our DFT code gives the electrons' response and force constants. A repeat uses VASP. Our own scripts take slopes where runs give only forces or Berry phases, impose symmetry and sum rules, find the modes, and apply Gonze and Lee's formulas."}, "notes": ["Our DFT code calculated the response to a field and the vibrations at Γ by perturbation theory in PBE+D3, for the relaxed crystal, in its magnetic order."], "caution": "Some of these results are doubtful; see the notes after them.", "structure": {"cell": {"a": 6.369, "b": 6.632, "c": 10.995, "beta": 124.27}, "sites": [["K", "2a", 0, 0, 0], ["K", "4e", 0.2251, 0.054, 0.7436], ["Gd", "2d", 0.5, 0, 0.5], ["F", "4e", 0.1637, 0.1793, 0.4469], ["F", "4e", 0.2506, 0.7273, 0.4224], ["F", "4e", 0.3973, 0.0653, 0.2736]], "relaxed_in": "PBE+D3", "starting_structure": "a calculated one from the Materials Project"}, "values": {"electronic_permittivity": 2.03, "static_permittivity": null, "refractive_index": 1.426, "birefringence": 0.009, "lowest_optical_vibration_at_Γ_in_cm⁻¹": 28, "highest_vibration_at_Γ_without_the_longitudinal_shift_in_cm⁻¹": 446, "highest_vibration_at_Γ_with_the_longitudinal_shift_in_cm⁻¹": 446}, "notes_on_the_results": {"notes": ["Electronic permittivity ε∞, with the ions held: 2.04 along b, and from 2.02 to 2.05 in the plane of a and c, with a mean of 2.03. Well below the gap and above the vibrations, the mean gives a refractive index of 1.426, and the birefringence is 0.009.", "Born charges in e, as means over directions: K1 +1.21, K2 +1.16, Gd +3.41, F1 −1.16 (principal values −1.72, −0.90 and −0.86), F2 −1.16 (principal values −1.75, −0.89 and −0.84), F3 −1.15 (principal values −1.69, −0.96 and −0.81).", "The static permittivity is too unsure to count as a result. It rests on a polar vibration so soft, at 31 cm⁻¹, that a small error in the forces would change it by more than a fifth. As calculated, the static permittivity would be 8.57 along b, and from 7.06 to 25.3 in the plane of a and c, with a mean of 13.6. The lowest vibration that adds 0.1 or more is at 28 cm⁻¹ (kinetic energy 48% F, 38% Gd and 14% K). The polar vibrations' mean frequency, weighted by what each adds and taken over inverse squares, is only roughly 38 cm⁻¹.", "Optical vibrations at Γ, without the longitudinal shift, run from 28 to 446 cm⁻¹, and number 57. The lowest one's kinetic energy is 48% F, 38% Gd and 14% K, and the highest one's 100% F. With the field that a long polar wave brings, the polar vibrations reach 424 cm⁻¹ at most, so the highest frequency is still the 446 of one that isn't polar."], "on_the_method": {"caveats": ["The static permittivity is too unsure to count as a result. It rests on a polar vibration so soft, at 31 cm⁻¹, that a small error in the forces would change it by more than a fifth."]}}, "run_times": {"this_calculation": ["Our DFT code, PBE+D3 DFPT Γ-point phonons, permittivity and Born charges with their ground state (20 atoms, 24 k-points, spin-polarised): 5.2 min on 16 vCPUs (AMD EPYC)."]}}